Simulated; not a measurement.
{"formula": "ZrNBr", "space_group": "R-3m", "property": "point defect", "of": {"defect": "Se on Br's site"}, "method": {"name": "r²SCAN+rVV10 supercell at one k-point, searched from several starting structures in PBEsol, corrected for its size, and set against HSE06's band edges", "program": "VASP 6.6.1, with our DFT code for the band edges and the permittivity, and pydefect 0.10.1 for the correction", "known_error": "Twenty-four acceptors' levels were 0.26 eV from measured ones on average, and mostly too deep, and localised holes were up to 0.8 eV too deep; formation energies were 0.5 eV off for Schottky and Frenkel pairs, nearly all in halides, and a like calculation of neutral oxygen vacancies was 0.8 eV off."}, "notes": ["Charges from +3 to −1 were calculated, in a supercell of 48 atoms whose images lie 9.6 Å apart. There, at one mean-value k-point, away from Γ, VASP relaxed 16 defect structures with PBEsol, and then, with r²SCAN+rVV10, the best at each charge that the defect held. A relaxation stops, often at its first step in the second functional, once it is predicted to gain under 4 meV more in the first or 8 meV in the second, and that gain is counted. One that runs out of steps may have up to 50 meV left. The size correction (after Kumagai and Oba) uses a static permittivity of 5.9 to 14.4 by axis.", "The remaining notes are on the crystal's structure and ground state.", "The gap in r²SCAN+rVV10 is typically 20 to 30% too narrow, by our tests."], "caution": "Some of these results are doubtful; see the notes after them.", "structure": {"cell": {"a": 3.641, "c": 29.342}, "sites": [["Zr", "6c", 0, 0, 0.1224], ["N", "6c", 0, 0, 0.1961], ["Br", "6c", 0, 0, 0.3884]], "relaxed_in": "r²SCAN+rVV10", "starting_structure": "a calculated one from the Materials Project"}, "values": {"host_band_gap_eV": 2.37, "stable_charges": [0, -1], "further_charges_may_be_stable": true, "transition_levels": [{"charges": "0/-1", "above_valence_band_eV": 0.69, "below_conduction_band_eV": 1.68, "kind": "hole localised at the defect"}], "formation_energy_with_fermi_level_at_valence_band_top_eV": {"+2": 1.75, "+1": 1.67, "0": 1.49, "-1": 2.18}, "formation_energy_with_fermi_level_in_mid_gap_eV": 1.0, "growth_for_these_energies": {"favours_the_defect": "most", "chemical_potentials_from_elements_at_0_K_eV": {"Se": -0.58, "Br": -1.26}, "in_equilibrium_with": ["N₂ gas at 1000 K and 1 bar", "solid ZrSe₂ from the Materials Project", "solid Zr₂N₂Se from the Materials Project"]}, "unpaired_electrons": {"0": 1, "-1": 0}, "capture_of_a_carrier": {"charge_before": 0, "captures": "electron", "zero_phonon_line_eV": 1.68, "relaxation_energy_eV": 0.59, "mean_phonon_energy_meV": 39, "huang_rhys_factor": 15.0, "classical_barrier_to_nonradiative_capture_eV": 0.5, "emission_peak_if_radiative_eV": 1.09, "emission_width_at_300_K_eV": 0.45}}, "ground_state": {"method": "r²SCAN+rVV10", "program": "our DFT code", "energy_above_hull_meV_per_atom": 0, "magnetic_order": "none"}, "notes_on_the_results": {"notes": ["Aligned by the mean electrostatic potential, HSE06's valence-band top lies 0.40 eV below r²SCAN+rVV10's, and its conduction-band bottom 0.24 eV above r²SCAN+rVV10's, whose gap is 1.73 eV with the supercell's settings. Unless it is said below, a deep level stays put while those edges move, so its depth changes by that edge's shift.", "At the level (0/−1) the hole is localised on a single Se (one with 3 Zr neighbours). Its energy is taken from the orbital that it empties, in the distorted cell with that orbital filled, since r²SCAN would spread it out, and moves with the valence-band top from r²SCAN to HSE06. It isn't known whether the defect can turn positive, since no starting structure put a second hole into the first one's distortion.", "At a charge of −1, it has 3 Zr at 2.72 Å and 3 N at 3.15 Å, where Br had 3 Zr at 2.89 Å and 3 N at 3.20 Å. At a charge of 0 the defect has the localised hole. 58% of its orbital is on one Se. The Se's 3 bonds to Zr, of 2.72 Å, lengthen by between 0.12 and 0.27 Å. The Se moves 0.25 Å relative to those neighbours.", "At a charge of 0 the defect can capture an electron from the conduction-band bottom, which frees 1.68 eV. The atoms then move, by 2.5 amu^½ Å in mass-weighted distance, and give 0.59 eV to phonons, so the emission peaks at 1.09 eV. Of that relaxation, 0.21 eV is the correction for the cell's size, mostly for the ions' polarisation beyond it. The motion and its forces are only those within the cell. By the forces that set off that motion, the phonons' mean energy is 39 meV, and so the Huang–Rhys factor is 15. That makes the band 0.36 eV wide at half its height in the cold, and 0.45 eV at 300 K. The two states' parabolas cross 0.50 eV up, which is the classical barrier to capture without light. Any error in HSE06's gap passes into these energies. Stiff modes rule the phonons' mean energy, so the Huang–Rhys factor is a lower bound. In our tests in GaN, this method's emission peaks were 0.15 to 0.9 eV too low.", "With the Fermi level at the valence-band top, the formation energy is 2.69 eV at a charge of +3. By these runs that charge is never stable, and in a larger cell the defect may not keep it.", "Br₂ and N₂ are taken as no richer than at 1000 K and 1 bar, and all else is at 0 K. With the Fermi level less than 0.18 eV below the conduction-band bottom its energy is below zero, so it would form until it had pushed the Fermi level back.", "At a charge of +1, where it isn't stable, the last carriers may be the band's own, which only so small a cell holds near the defect. Only the nearest neighbours are listed, so longer bonds may be left out."]}, "run_times": {"this_property": ["Our DFT code, r²SCAN single point, 2 runs (6 atoms): 6 s (100 k-points) and 9 s (432 k-points) on 4 vCPUs (AMD EPYC).", "Our DFT code, r²SCAN single point with band energies, 2 runs (6 atoms, 100 k-points): 7 s (bands at 33 k-points) and 8 s (bands at 81 k-points) on 4 vCPUs (AMD EPYC).", "Our DFT code, HSE06 single point with band energies (6 atoms, 100 k-points, bands at 1 k-point): 21 s on 16 vCPUs (AMD EPYC).", "Our DFT code, r²SCAN single point with band energies (6 atoms, 169 k-points, bands at 4 k-points): 6 s on 4 vCPUs (AMD EPYC).", "Our DFT code, r²SCAN DFPT Γ-point phonons, permittivity and Born charges with their ground state (6 atoms, 169 k-points, further k-points of its own for the field's response): 14 s on 16 vCPUs (AMD EPYC).", "pydefect, finite-size charge corrections, 25 runs: 2 to 4 s each on 4 vCPUs (AMD EPYC), summing to 58 s.", "Its runs, timed or not, include those on the perfect crystal, and any on an element, but not those behind its hull of competing phases."]}}